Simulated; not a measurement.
{"formula": "TaRu", "space_group": "P4/mmm", "property": "surface energy and work function", "of": {"face": "(1 0 1)", "termination": "TaRu, with TaRu at 2.27 Å beneath it as cut"}, "method": {"name": "r²SCAN on a slab", "program": "dft", "known_error": "In our r²SCAN tests, work functions were 0.2 eV too low on average and up to 0.7 (37 faces of 16 crystals), and five elements' mean surface energies within 21% of measurement; compounds' are untested."}, "notes": ["The surface stress is rough: in our test on one face of a metal, it went from 0.8 to 1.9 N/m with the mesh and the thickness.", "The slab is bare and stoichiometric. A learned potential (PET-OMat) chose its cut and starting positions, from which r²SCAN relaxed it, with its middle held. A reconstruction may have been missed, and no other thickness was tried.", "The values leave out spin–orbit coupling.", "The remaining notes are on the crystal's structure and ground state.", "A real form can lie above another if it is made at high pressure or temperature. DFT can also misrank two forms, as r²SCAN puts rutile above anatase, and hcp Co above bcc."], "caution": "Some of these results are doubtful; see the notes after them.", "values": {"surface_energy_J_per_m2": 2.13, "work_function_eV": 4.49, "tensile_surface_stress_averaged_over_directions_N_per_m": 3.3, "outer_atoms_move_out_from_slab_middle_A": {"Ta": 0.02, "Ru": -0.21}}, "structure": {"cell": {"a": 3.044, "c": 3.393}, "sites": [["Ta", "1a", 0, 0, 0], ["Ru", "1d", 0.5, 0.5, 0.5]], "relaxed_in": "r²SCAN", "starting_structure": "a measured one from the Crystallography Open Database", "slab": {"atoms": 14, "thickness_A": 15.9, "surface_cell": {"a": 3.04, "b": 4.56, "gamma": 90.0}}}, "ground_state": {"method": "r²SCAN", "program": "dft", "energy_above_hull_meV_per_atom": 76, "magnetic_order": "none"}, "notes_on_the_results": {"notes": ["Relaxed in the learned potential, the crystal itself gains a little by distorting, which may have lowered this surface energy by up to 0.12 J/m².", "The cut breaks 28.8 Ta–Ru (2.74 Å), 14.4 Ta–Ta (3.04 to 3.39 Å) and 7.2 Ru–Ru (3.04 Å) bonds per nm², for the two new faces together.", "The remaining notes are on the crystal's structure and ground state.", "The crystal lies 76 meV per atom above another structure of this formula, one from our own calculations in space group P2/m."]}, "run_times": {"this_property": ["The learned potential PET-OMat, screening and relaxations of candidate slabs, 3 runs (at most 112 atoms): from 17 s (1 face) to 54 s (12 faces) on 16 vCPUs (AMD EPYC), summing to 91 s.", "r²SCAN relaxation in a fixed cell, 4 runs (cell with vacuum): from 25 s (14 atoms, 96 k-points, 4 steps) to 51 s (20 atoms, 64 k-points, 3 steps) on 16 vCPUs (AMD EPYC), summing to 2.6 min.", "r²SCAN single point, 3 runs (cell with vacuum): from 10 s (14 atoms, 216 k-points) to 66 s (20 atoms, 144 k-points) on 16 vCPUs (AMD EPYC), summing to 92 s.", "r²SCAN single point, 5 runs: from 14 s (4 atoms, 3,380 k-points) to 2.7 min (10 atoms, 288 k-points, cell with vacuum) on 4 vCPUs, summing to 4.8 min.", "Together these used 1.8 vCPU-hours.", "These runs were for 4 cuts of its faces together."]}}